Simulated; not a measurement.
{"formula": "WMo2Se2S4", "space_group": "P3m1", "property": "orbital make-up of the electronic states", "method": {"name": "r²SCAN+rVV10, with Löwdin's projections of the states", "program": "our DFT code", "known_error": "In our tests on 61 crystals, our DFT code and VASP agreed within 0.05 eV on a centre and 1 point on a share nine times in ten, but another choice of orbitals often changes a share by 10 to 60% of itself, and typically moves a centre by 0.1 eV, or by 0.3 for an early metal's d and 0.7 for a metal's p."}, "notes": ["Our DFT code projects the states on free atoms' orbitals, made orthogonal by Löwdin's method, and our own script averages over energy, so counts and shares are approximate.", "A shell's centre is the mean energy of the middle 80% of its filled states, over all its element's atoms, and its marks are the means around their 10% and 90% points. Its count includes its share of the bonds, so a formally empty shell has one too.", "Energies are from the valence-band top, and states are counted down to −17 eV. A shell may have gaps between its marks, so its centre is a mean and needn't be a level. Weight in a distant band can pull a mark far out, and the centre too.", "The shares of the highest filled and the lowest empty state are means over any states that are degenerate with them. Those within 0.3 eV can differ, since a flatter band nearby can outweigh that state.", "The rest of the states lies in shells that aren't named, such as most elements' outer s, or in no orbital, as between the atoms. Most metals' empty p shells aren't projected on, so their neighbours' counts and shares take in part of that weight.", "These states are calculated without spin–orbit coupling, which would split Se 4p and W 5d."], "caution": "The crystal's structure or ground state is in some doubt; see the notes after the results.", "structure": {"cell": {"a": 3.212, "c": 19.619}, "sites": [["W", "1a", 0, 0, 0], ["Mo", "1a", 0, 0, 0.3461], ["Mo", "1b", "1/3", "2/3", 0.6725], ["Se", "1a", 0, 0, 0.5864], ["Se", "1a", 0, 0, 0.7587], ["S", "1b", "1/3", "2/3", 0.0789], ["S", "1b", "1/3", "2/3", 0.2674], ["S", "1b", "1/3", "2/3", 0.4248], ["S", "1b", "1/3", "2/3", 0.921]], "relaxed_in": "r²SCAN+rVV10", "starting_structure": "a calculated one from the Alexandria database"}, "values": {"filled_shells": {"W 5d": {"electrons_per_atom": 4.9, "centre_eV": null, "lower_mark_eV": null, "upper_mark_eV": -1.2}, "Mo 4d": {"electrons_per_atom": 5.2, "centre_eV": -3.28, "lower_mark_eV": null, "upper_mark_eV": -0.9}, "Se 4p": {"electrons_per_atom": 4.2, "centre_eV": -3.34, "lower_mark_eV": -5.7, "upper_mark_eV": -1.1}, "S 3p": {"electrons_per_atom": 4.3, "centre_eV": -4.06, "lower_mark_eV": -6.4, "upper_mark_eV": -1.9}}, "shares_within_0.3_eV_of_the_valence_band_top_percent": {"Mo 4d": 57, "Se 4p": 16, "W 5d": 13, "S 3p": 10, "the rest": 4}, "shares_within_0.3_eV_of_the_conduction_band_bottom_percent": {"Mo 4d": 80, "S 3p": 14, "the rest": 6}, "shares_of_the_highest_filled_state_percent": {"Mo 4d": 35, "W 5d": 26, "S 3p": 21, "Se 4p": 11, "the rest": 6}, "shares_of_the_lowest_empty_state_percent": {"Mo 4d": 81, "S 3p": 12, "the rest": 7}}, "ground_state": {"method": "r²SCAN+rVV10", "program": "our DFT code", "energy_above_hull_meV_per_atom": 20, "magnetic_order": "none"}, "notes_on_the_results": {"notes": ["Part of W 5d lies far down, among the s bands, which pull its lower mark down to −9.5 eV, and can pull its centre too, which comes out at −3.87 eV, so neither is given as a value.", "Part of Mo 4d lies far down, among the s bands, which pull its lower mark down to −8.3 eV, so that isn't given as a value.", "The remaining notes are on the crystal's structure and ground state.", "At its size, the gap in r²SCAN+rVV10 is typically 20 to 40% too narrow, by our tests, and can be under half the real one."]}, "run_times": {"this_property": ["Our DFT code, r²SCAN+rVV10 single point with density of states (9 atoms, 363 k-points, 1,200-point k-mesh for the density of states): 20 s on 16 vCPUs (AMD EPYC)."]}}